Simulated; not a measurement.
{"film": "amorphous In–Ga oxide (In:Ga = 1:1)", "defect": "one or two trapped holes", "series": "Trapped holes in amorphous In–Ga oxide (In:Ga = 1:1), from site to site", "method": "Plane-wave PAW DFT in our DFT code, at the one k-point (¼, ¼, ¼) and at the film's own fixed lattice. r²SCAN found the structures, with the middle of a smooth cutoff at 330 eV in the searches and then at 540 eV. HSE06, DD-PBE0 and HISS are single points at those structures, at 510 eV. DD-PBE0 has 1/ε∞ = 0.275 of exact exchange, by the film's calculated ε∞, and HISS is a double range-separated hybrid. An even number of electrons was relaxed without spin, and then tested for a lower magnetic state in r²SCAN, but not in the hybrids. \"HSE06, relaxed\" is no single point, but has each structure converged again in HSE06. At each charge DFT relaxed starting structures about the site. Where a first round of those gave a form of the wanted sort, with an even number of electrons, a learned potential proposed more. The lowest form of that sort was taken, which needn't be the lowest in the cell. Where hops were searched, it then settled, step by step, into any lower minimum that it reaches with its charge kept, either over less than 0.2 eV or, if that minimum is no hop away, by a way no higher than its lowest hop. The film wasn't annealed about it. No atom comes or goes, and charge 0 is the perfect film. At +2 two O are bonded, as a peroxide. The first starts lay within about 3.5 Å of the chosen O, and were followed wherever they relaxed to. At +1 one hole is trapped, within 4.2 Å of the chosen O, and may lie on other atoms. A single hole counts as trapped if two atoms have at least 0.45 of its spin in r²SCAN, by Hirshfeld's moments. r²SCAN tends to spread a hole, and to distort the film too little about it. It may find none where a hybrid would, and the hybrids' single points may bind one too weakly. That, or a missed form, would make the correlation energy U too low. So a hole was also relaxed in HSE06 directly, with the metals pushed back from one O near the defect, and the spin set there. It began from r²SCAN's lowest minimum, or from the form with no hole, and r²SCAN's starts may include its result. In \"HSE06, relaxed\", levels and comparisons between sites take the lower of the two forms, unless that hole went over 4.2 Å away. Where it's over 0.1 eV the lower, those comparisons leave out the other methods' values that involve this charge, as a film's means always do. They leave out those values in every method where HSE06's hole didn't stay at the defect, and r²SCAN's lies over 0.2 eV above one that spread or went elsewhere. A formation energy has the Fermi level at the same method's conduction edge and has Kumagai and Oba's correction for a charge's images. A level (q/q′) is the Fermi level at which those charges' lowest forms tie. Unless they say otherwise, levels are counted from the same method's conduction edge in the perfect cell, with its atoms at rest, so a positive one is in the band. The valence edge is that cell's highest filled level, and a level under it means that the holes would rather be in the band. Two charges' forms may lie at different places, and what is calculated from both then includes the energy of that move. The edges are from a 2×2×2 mesh through Γ. Electrons that spread over more than a quarter of the atoms are the band's, and give no value. Atoms' charges and spins, lengths and harmonic wavenumbers are r²SCAN's, the last with all but the defect's own atoms held. A free energy adds the ideal gases, those atoms' modes and an O₂'s spin states, less the chosen O's three modes for each O of the film that those atoms include or replace, and no other change in the film's vibrations or edges. To see whether the glass itself had relaxed, each of r²SCAN's forms was undone and relaxed, which can miss a gain. A form one hop away wasn't, and may include one. It's the end of a hop that was recorded, and others may end lower. In, Ga and Zn count as bonded to O, F or N within 2.65, 2.35 and 2.5 Å, and to Cl within 0.35 more. Two anions are bonded within 2.1 Å, or 2.3 with Cl. A metal's count of O leaves out an added O₂. Its bond to O is broken or made if it passes that length by 0.15 Å on both sides. Coordinates are in Å from the middle of the defect's anions, or from the O that has most of a lone hole, as are a form's distances to the chosen site and to other forms. The film's change leaves out any atom that is added or taken out, with its bonds.", "film's_making": "The film is modelled by 8 cubic, periodic and stoichiometric cells of 180 atoms, with no surface and no hydrogen of their own. A learned potential cooled each from a melt, at 10 K/ps from 1,900 to 700 K, at no pressure. r²SCAN relaxed the cells to zero pressure, though a cube keeps a shear stress of about 1 GPa, and aged them: it put a vacancy (neutral, and +2) or a proton at each O, or a hydride beside each metal atom, relaxed, undid that and relaxed again, and kept any form that was over 0.04 eV lower with no O–O or metal–metal bond. A wider search can still find lower ones. A sputtered or ALD film isn't made so, and its structure may differ.", "known_errors": "At 30 sites of ten such defects in three compositions, r²SCAN's search was repeated with up to twice the starts and other random shakes. Of their 55 forms, 51 kept their energy within 0.05 eV. The other four differed by 0.3 to 0.5 eV (20 to 35% of r²SCAN's mean gap), two each way, so a search can miss a lower form. In cells four times as large, relaxed again in r²SCAN at the lower cutoff and with no new search, 55 formation energies moved by 0.13 eV, and 39 levels by 0.12 (root mean squares; both about 9% of that gap). Those of charged added O, of two holes and of two trapped electrons moved by up to 0.5. One lone hole spread further there. At the same structures, 16 r²SCAN levels differed in VASP by 0.04 eV, and 47 formation energies by 0.08 (root mean squares; 3 and 6% of that gap). From each method's conduction edge, 27 two-electron levels of added O, and of N, F or Cl in an O's place, lay on average 0.60 eV higher in r²SCAN than in the RPA with G₀W₀'s edge, and 0.42 higher in HSE06 (20 and 14% of G₀W₀'s gap). DD-PBE0's and HISS's differed from the RPA's by 2 and 4% of it (root mean squares).", "lab_check": "No energy or level of this defect in an amorphous film was compared with a measurement, so those and their trends with composition are unchecked. We found no sound measured energy of a peroxide of In, Ga or Zn. In crystals, the enthalpies of making Li₂O₂, SrO₂ and BaO₂ from their metals' oxides and O₂ were compared with measured ones, at 298 K and with r²SCAN's harmonic modes. HSE06's were too high by 0.29 eV for each added O (a root mean square; 49% of their size), which misses our bar of 0.2 eV, DD-PBE0's by 49%, HISS's by 41% and r²SCAN's by 27%. HSE06's changes between metals were off by 17% of the measured changes, within our bar of 50%. In crystalline β-Ga₂O₃ a spin resonance is put down to a hole that traps itself on one O, though that is disputed. r²SCAN's search found none there, which is a miss. HSE06's direct relaxation was added after that, and so doesn't count, but traps one, with its level 0.14 eV (3% of the gap) over the valence edge. HSE06's gap of amorphous InGaZnO₄ is 21% under measured ones, and DD-PBE0's and HISS's are 8 to 9% over.", "cell": {"atoms": "In36 Ga36 O108", "side_Å": 13.31, "film's_density_g/cm³": 6.02}, "site": "cell 4, site 82, an O that was chosen for having the largest share of its cell's highest filled level in r²SCAN", "that_O_in_the_perfect_film": {"its_metals_(and_how_many_O_each_has)": "In at 2.00 Å (4 O), In at 2.04 Å (5 O)", "Bader_charge_e": -1.24, "electron's_potential_energy_over_the_mean_at_O_eV": 1.24, "atoms_within_3.5_Å_of_it_xyz": "O 0.00 0.00 0.00; In 0.65 1.79 0.61; In -1.05 -0.78 1.56; O 0.63 -1.87 2.21; O -2.09 0.37 -2.14; O 2.28 -1.00 -1.76; O -2.94 -0.12 0.87; O 2.06 2.06 -0.98; Ga 2.01 0.78 -2.29; Ga 0.95 -2.30 -1.96; O 0.20 -3.18 -0.45; O -1.17 0.86 2.94; Ga -2.04 -1.46 -2.34; Ga 1.36 -3.01 0.99"}, "cell's_gap_eV": {"r²SCAN": 1.42, "HSE06": 2.5, "DD-PBE0": 3.45, "HISS": 3.5, "HSE06, relaxed": 2.54}, "calculated_static_permittivity_in_the_correction": 12.9, "charges": [{"charge": "+2", "starting_structures": "47", "it_is": "a peroxide ion", "bonds": ["O–O at 1.497 Å"], "its_anions": [{"atom": "O", "its_metals_(and_how_many_O_each_has)": "Ga at 2.08 Å (5 O), Ga at 2.29 Å (5 O), In at 2.41 Å (6 O)", "Bader_charge_e": -0.75}, {"atom": "O", "its_metals_(and_how_many_O_each_has)": "In at 2.12 Å (5 O), In at 2.30 Å (6 O)", "Bader_charge_e": -0.66}], "from_the_chosen_site_Å": 0.69, "film's_change": {"furthest_move": "O by 3.43 Å", "move_over_0.5_Å": "7 O, 2 In and 1 Ga", "bonds_broken": "5 In–O and 2 Ga–O", "bonds_made": "5 In–O and 2 Ga–O"}, "atoms_within_3.5_Å_xyz": "O -0.10 -0.69 -0.26; O 0.10 0.69 0.26; In -0.76 -0.48 2.05; In 2.10 0.90 0.91; Ga -1.47 -0.85 -1.82; O 1.39 -0.93 2.11; O -1.72 1.00 -1.85; O -2.53 0.17 1.17; Ga 1.30 -1.83 -1.67; O 2.58 -0.48 -1.30; O 0.79 -3.10 -0.28; O -0.04 -1.45 -2.87; Ga 1.73 -2.54 1.20; O -2.40 -2.15 -0.71; In -2.86 1.64 -0.24; Ga 2.44 1.26 -2.11; O 2.46 2.35 -0.65; O -1.24 -2.51 2.05", "its_own_atoms'_wavenumbers_cm⁻¹": [863, 486, 357, 309, 268, 238], "formation_energy_eV": {"r²SCAN": 2.48, "HSE06": 3.02, "DD-PBE0": 3.84, "HISS": 4.07, "HSE06, relaxed": 3.08}, "of_which_the_images'_correction_in_r²SCAN_eV": 0.31}, {"charge": "+1", "starting_structures": "11", "atoms_with_at_least_0.1_of_the_hole's_spin": [{"atom": "O", "its_metals_(and_how_many_O_each_has)": "In at 2.08 Å (4 O), In at 2.22 Å (5 O)", "Bader_charge_e": -0.75, "spin": 0.82}], "from_the_chosen_site_Å": 0.27, "film's_change": {"furthest_move": "In by 0.45 Å"}, "atoms_within_3.5_Å_xyz": "O 0.00 0.00 0.00; In 0.79 1.86 0.51; In -1.07 -0.84 1.75; O 0.89 -1.59 1.84; O -2.69 -0.09 0.61; O -1.80 0.41 -2.26; O -0.98 1.00 2.78; O 2.13 2.03 -1.12; O 2.39 -0.94 -1.89; O 0.37 -3.15 -0.71; Ga 1.50 -2.92 0.73; Ga 1.12 -2.28 -2.22; Ga 2.17 0.83 -2.51; Ga -1.86 -1.40 -2.56", "formation_energy_eV": {"r²SCAN": 1.43, "HSE06": 1.77, "DD-PBE0": 2.17, "HISS": 2.21, "HSE06, relaxed": 1.8}, "of_which_the_images'_correction_in_r²SCAN_eV": 0.12, "the_hole_as_it_relaxed_in_HSE06_directly,_with_that_method's_lengths_and_spins": {"atoms_with_at_least_0.1_of_the_hole's_spin": [{"atom": "O", "its_metals_(and_how_many_O_each_has)": "In at 2.09 Å (4 O), In at 2.21 Å (5 O)", "spin": 0.88}], "from_the_chosen_site_Å": 0.21, "from_the_other_charges'_forms_Å": {"+2": 0.7}, "film's_change": {"furthest_move": "In by 0.37 Å"}, "formation_energy_eV": {"HSE06, relaxed": 1.8}}}], "between_the_charges'_forms_in_r²SCAN_Å": {"+2 and +1": 0.7}, "levels_from_the_conduction_edge_eV": {"(+2/0)": {"r²SCAN": -1.24, "HSE06": -1.51, "DD-PBE0": -1.92, "HISS": -2.03, "HSE06, relaxed": -1.54}, "(+2/+1)": {"r²SCAN": -1.06, "HSE06": -1.25, "DD-PBE0": -1.67, "HISS": -1.86, "HSE06, relaxed": -1.28}, "(+1/0)": {"r²SCAN": -1.43, "HSE06": -1.77, "DD-PBE0": -2.17, "HISS": -2.21, "HSE06, relaxed": -1.8}}, "those_levels_over_the_valence_edge_eV": {"(+2/0)": {"r²SCAN": 0.18, "HSE06": 0.99, "DD-PBE0": 1.53, "HISS": 1.47, "HSE06, relaxed": 1.01}, "(+2/+1)": {"r²SCAN": 0.36, "HSE06": 1.25, "DD-PBE0": 1.78, "HISS": 1.64, "HSE06, relaxed": 1.26}, "(+1/0)": {"r²SCAN": -0.01, "HSE06": 0.73, "DD-PBE0": 1.28, "HISS": 1.29, "HSE06, relaxed": 0.75}}, "correlation_energy_U,_the_second_electron's_level_less_the_first's_eV": {"r²SCAN": -0.37, "HSE06": -0.52, "DD-PBE0": -0.5, "HISS": -0.35, "HSE06, relaxed": -0.52}, "notes": ["At charge +2, the film doesn't go back once the defect is undone, but in r²SCAN stays 0.75 eV over where it began.", "In r²SCAN the level (+1/0) is under the valence edge, so that charge's holes would rather be in the band."], "note_on_the_runs": "A run of rough relaxations has up to four, with the time of all and the steps of the longest.", "run_times": ["rough r²SCAN relaxations of a search, in our DFT code, 31 runs (180 atoms): 216 to 1,475 s each on 4 vCPUs (AMD EPYC, Intel Xeon).", "relaxations with a learned potential, and not DFT (180 atoms): 8 s on one shared H100.", "r²SCAN relaxation and single point, in our DFT code, 3 runs (180 atoms): 360 to 591 s each on 8 vCPUs (AMD EPYC 9755).", "single points in HSE06, DD-PBE0, HISS, with the search for lower states, in our DFT code, 2 runs (180 atoms): 57 to 102 s each on one H100.", "HSE06 relaxation and single point, in our DFT code, 3 runs (180 atoms): 30 to 63 s each on one H100.", "r²SCAN force constants by finite differences, in our DFT code, 2 runs (180 atoms): 502 to 970 s each on 8 vCPUs (AMD EPYC 9755).", "r²SCAN relaxation and single point, in our DFT code (180 atoms): 20 s on one H200.", "rough r²SCAN relaxations of a search, in our DFT code (180 atoms): 12 s on one H200.", "single points in HSE06, DD-PBE0, HISS, with the search for lower states, in our DFT code (180 atoms): 39 s on one H200.", "HSE06 relaxation and single point, in our DFT code (180 atoms): 21 s on one H200.", "single points in r²SCAN, HSE06, DD-PBE0, HISS, with the search for lower states, in our DFT code (180 atoms): 140 s on one H200.", "single points in HSE06, with the search for lower states, in our DFT code (180 atoms): 45 s on one H200."]}